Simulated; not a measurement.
{"formula": "Ti4Mn3Ir", "space_group": "Pmmm", "property": "orbital make-up of the electronic states", "method": {"name": "r²SCAN, with Löwdin's projections of the states", "program": "our DFT code", "known_error": "In our tests on 61 crystals, our DFT code and VASP agreed within 0.05 eV on a centre and 1 point on a share nine times in ten, but another choice of orbitals often changes a share by 10 to 60% of itself, and typically moves a centre by 0.1 eV, or by 0.3 for an early metal's d and 0.7 for a metal's p."}, "notes": ["Our DFT code projects the states on free atoms' orbitals, made orthogonal by Löwdin's method, and our own script averages over energy, so counts and shares are approximate.", "A shell's centre is the mean energy of the middle 80% of its filled states, over all its element's atoms, and its marks are the means around their 10% and 90% points. Its count includes its share of the bonds, so a formally empty shell has one too.", "Energies are from the Fermi level, and states are counted down to −12 eV, or −17 for Ti 3d. A shell may have gaps between its marks, so its centre is a mean and needn't be a level. Weight in a distant band can pull a mark far out, and the centre too.", "Densities of states are of both spins, and are converged to about 5%, except beside narrow peaks and in dips. Those at the Fermi level are averaged over about 0.1 eV, so beside a steep edge they take in its tail.", "The rest of the states lies in shells that aren't named, such as most elements' outer s, or in no orbital, as between the atoms. Most metals' empty p shells aren't projected on, so their neighbours' counts and shares take in part of that weight.", "These states are calculated without spin–orbit coupling, which would split Ir 5d.", "The remaining notes are on the crystal's structure and ground state.", "r²SCAN can give a metal moments that are too large, or that the real one lacks, and can choose the wrong order."], "values": {"filled_shells": {"Ti 3d": {"electrons_per_atom": 2.9, "centre_eV": -1.98, "lower_mark_eV": -4.2, "upper_mark_eV": -0.5}, "Mn 3d": {"electrons_per_atom": 6.0, "centre_eV": -1.67, "lower_mark_eV": -3.0, "upper_mark_eV": -0.5}, "Ir 5d": {"electrons_per_atom": 7.9, "centre_eV": -3.8, "lower_mark_eV": -5.0, "upper_mark_eV": -2.0}}, "states_at_the_fermi_level_per_eV_per_atom": 0.58, "mean_states_per_eV_per_atom_in_ranges_from_the_fermi_level": {"−1.5 to 0 eV": 1.22, "−0.3 to 0 eV": 0.77, "0 to 0.3 eV": 0.44, "0 to 1.5 eV": 0.77}, "shares_at_the_fermi_level_percent": {"Mn 3d": 51, "Ti 3d": 30, "Ir 5d": 3, "the rest": 16}, "states_at_the_fermi_level_per_eV_per_atom_of_its_element": {"Ti 3d": 0.35, "Mn 3d": 0.8, "Ir 5d": 0.14}}, "structure": {"cell": {"a": 3.014, "b": 4.304, "c": 8.472}, "sites": [["Ti", "1a", 0, 0, 0], ["Ti", "1c", 0, 0, 0.5], ["Ti", "2r", 0, 0.5, 0.2402], ["Mn", "1f", 0.5, 0.5, 0], ["Mn", "2s", 0.5, 0, 0.2484], ["Ir", "1h", 0.5, 0.5, 0.5]], "relaxed_in": "r²SCAN", "starting_structure": "a calculated one from the Alexandria database"}, "ground_state": {"method": "r²SCAN", "program": "our DFT code", "energy_above_hull_meV_per_atom": 14, "magnetic_order": "ferrimagnetic"}, "notes_on_the_results": {"notes": ["Within 1.5 eV of the Fermi level the density of states, per eV and atom and averaged over about 0.1 eV, is highest (1.95) at the lower end of that range. Within 1.5 eV of the Fermi level it is lowest (0.36) at +0.30 eV."]}, "run_times": {"this_property": ["Our DFT code, r²SCAN single point with density of states (8 atoms, 480 k-points, 2,640-point k-mesh for the density of states, spin-polarised): 68 s on 16 vCPUs (AMD EPYC)."]}}